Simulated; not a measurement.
{"material": "amorphous Mg₀.₉Hf₀.₁O₁.₁ on monolayer WSe₂", "family": "amorphous insulators on monolayer channels", "design": {"channel": "WSe2", "host": "Mg", "guest": "Hf", "share": 0.1, "nitrogen": 0}, "what": "one cell of amorphous Mg₀.₉Hf₀.₁O₁.₁", "formula": "Hf6Mg54O66", "method": "Quenched from the melt with the learned potential PET-MAD, which also gave the vibrations, and relaxed with its cell in r²SCAN (our DFT code). The gap with vibrations is from one snapshot, so its difference from the gap at rest is noisy. A gap is at Γ. It passes over one filled level for every 20 anions, and up to as many empty ones that are spread over fewer than ten atoms. The optical permittivity is from r²SCAN in VASP.", "check_against_measurements": {"summary": "This method failed its check, against 20 barriers for holes by photoemission on MoS₂ and WS₂ of one or more layers. A change of insulator was 1.31 eV off (root mean square), where 0.5 was allowed and predicting no change gives 1.28. The values were 1.0 eV off, and the worst, one each of TiO₂ and ZnO, 2.5 eV. Three changes of channel on silica were 0.95 eV off, against 0.57. Six conduction edges by internal photoemission were from 0.4 eV too low to 1.4 eV too high. These figures are from before hydrogen was tethered to the anions in the melt. The channel's gap, which the barrier for electrons subtracts, is unchecked, as are the density, the permittivity and the bonds.", "properties": {}}, "caveats": ["By our own rule, a cell is partly crystallised if its cations' strongest Bragg peak is over half a perfect crystal's. Glassy ones have 0.15 to 0.4 of it, and some lie between.", "The hybrid's gaps of these glasses can miss those of real films by about 2 eV either way. Silica's is 9.9 eV against a measured 8.9 (Afanas'ev and Stesmans, 2000)."], "quench_ps": 14.7, "partly_crystallised": false, "density_g_cm3": 3.986, "optical_permittivity_zz": 3.078, "gap_ev": {"r2scan": 3.718, "hse06": 4.671, "dielectric_dependent_pbe0": 6.104, "dielectric_dependent_pbe0_with_vibrations": 5.812}, "cations": {"Hf": {"anions_around": 6.167, "median_bond_angstrom": 2.113}, "Mg": {"anions_around": 4.926, "median_bond_angstrom": 2.039}}, "largest_force_left_ev_angstrom": 0.076, "structure_from_learned_potential": {"lattice_angstrom": [[11.28, 0.0, 0.0], [0.0, 11.28, 0.0], [0.0, 0.0, 11.28]], "sites_fractional": [["Mg", 0.1489, 0.7276, 0.8567], ["O", 0.5768, 0.3185, 0.4461], ["O", 0.5491, 0.2747, 0.0466], ["O", 0.1653, 0.568, 0.7558], ["O", 0.0459, 0.2182, 0.8653], ["O", 0.5193, 0.8478, 0.4546], ["O", 0.1888, 0.0838, 0.2035], ["Mg", 0.6422, 0.2184, 0.8845], ["O", 0.7762, 0.5922, 0.4267], ["Mg", 0.8888, 0.2729, 0.2598], ["O", 0.6044, 0.7413, 0.2378], ["O", 0.806, 0.5897, 0.7952], ["O", 0.3273, 0.6804, 0.5752], ["O", 0.458, 0.6252, 0.7674], ["Mg", 0.3549, 0.8015, 0.4521], ["O", 0.1146, 0.311, 0.5516], ["Mg", 0.3219, 0.029, 0.5978], ["Mg", 0.1424, 0.6536, 0.3236], ["Mg", 0.9405, 0.8846, 0.9378], ["Mg", 0.0449, 0.4878, 0.1002], ["O", 0.652, 0.9739, 0.1012], ["Mg", 0.004, 0.1946, 0.4657], ["Mg", 0.4927, 0.4159, 0.9634], ["Mg", 0.8056, 0.0686, 0.1004], ["Mg", 0.2824, 0.7597, 0.1597], ["Mg", 0.5319, 0.5906, 0.6119], ["Mg", 0.7961, 0.5686, 0.6135], ["Mg", 0.7927, 0.8138, 0.7063], ["O", 0.1612, 0.5307, 0.4503], ["Mg", 0.0401, 0.9966, 0.1488], ["Mg", 0.1889, 0.3688, 0.3828], ["Mg", 0.9274, 0.7232, 0.445], ["Mg", 0.8277, 0.5597, 0.2481], ["O", 0.9723, 0.6482, 0.2868], ["Mg", 0.6923, 0.3534, 0.118], ["Mg", 0.6868, 0.4576, 0.8132], ["Hf", 0.3271, 0.4912, 0.7559], ["O", 0.1552, 0.8142, 0.6997], ["O", 0.657, 0.0563, 0.4884], ["O", 0.0133, 0.0197, 0.438], ["Mg", 0.8462, 0.6615, 0.9474], ["O", 0.3156, 0.6981, 0.3242], ["Hf", 0.652, 0.7393, 0.4274], ["O", 0.3003, 0.2422, 0.4184], ["Mg", 0.7659, 0.8264, 0.1891], ["O", 0.8947, 0.9146, 0.1119], ["Hf", 0.9106, 0.2897, 0.9791], ["O", 0.9166, 0.3989, 0.667], ["O", 0.7866, 0.843, 0.3653], ["O", 0.0989, 0.9703, 0.9861], ["Mg", 0.3985, 0.2, 0.8185], ["Mg", 0.3111, 0.1041, 0.3208], ["O", 0.9214, 0.1518, 0.6272], ["Mg", 0.1734, 0.367, 0.9198], ["Hf", 0.5787, 0.0522, 0.6675], ["O", 0.4299, 0.9298, 0.6928], ["O", 0.0084, 0.7209, 0.9552], ["O", 0.1606, 0.6142, 0.1412], ["Mg", 0.8001, 0.2844, 0.5991], ["Mg", 0.6776, 0.1985, 0.3805], ["O", 0.7523, 0.3503, 0.9362], ["Mg", 0.0328, 0.2696, 0.6947], ["Mg", 0.8411, 0.0794, 0.7594], ["Mg", 0.0149, 0.7383, 0.1367], ["O", 0.1676, 0.0647, 0.6628], ["O", 0.388, 0.4352, 0.5948], ["O", 0.4252, 0.1685, 0.6382], ["Mg", 0.8281, 0.9823, 0.4666], ["Mg", 0.4154, 0.9334, 0.8821], ["Hf", 0.1278, 0.0632, 0.8403], ["Mg", 0.3385, 0.5505, 0.4561], ["O", 0.2973, 0.0755, 0.9045], ["O", 0.0067, 0.4385, 0.9272], ["O", 0.887, 0.4015, 0.1369], ["Mg", 0.5295, 0.8452, 0.1112], ["Mg", 0.6304, 0.6122, 0.1085], ["O", 0.7816, 0.8106, 0.8828], ["O", 0.3064, 0.7849, 0.8882], ["Mg", 0.2933, 0.499, 0.126], ["O", 0.8888, 0.8602, 0.5768], ["Mg", 0.5209, 0.0004, 0.3928], ["O", 0.9801, 0.966, 0.7821], ["O", 0.6717, 0.7127, 0.6192], ["Mg", 0.6499, 0.4677, 0.4093], ["Mg", 0.1456, 0.6689, 0.5902], ["O", 0.5281, 0.5949, 0.436], ["O", 0.6595, 0.4589, 0.632], ["Mg", 0.6676, 0.9449, 0.9151], ["O", 0.5393, 0.0745, 0.8552], ["Mg", 0.5405, 0.3257, 0.6253], ["O", 0.9594, 0.1696, 0.1159], ["O", 0.7128, 0.9642, 0.7315], ["Mg", 0.2842, 0.28, 0.5902], ["O", 0.5107, 0.3455, 0.8081], ["O", 0.1005, 0.7961, 0.4694], ["Mg", 0.6322, 0.6973, 0.8345], ["Mg", 0.4623, 0.6109, 0.2739], ["O", 0.1745, 0.3651, 0.0919], ["O", 0.4265, 0.6345, 0.1091], ["O", 0.4831, 0.1314, 0.2893], ["O", 0.8016, 0.1213, 0.9284], ["O", 0.3043, 0.9708, 0.4332], ["O", 0.657, 0.4834, 0.2277], ["O", 0.6024, 0.5561, 0.9454], ["Mg", 0.1154, 0.2331, 0.1764], ["Mg", 0.5692, 0.1298, 0.1405], ["O", 0.2581, 0.3174, 0.7731], ["Mg", 0.4406, 0.3077, 0.345], ["Mg", 0.9769, 0.5296, 0.7711], ["O", 0.1292, 0.8498, 0.2067], ["Hf", 0.0499, 0.9252, 0.605], ["O", 0.7991, 0.6676, 0.1111], ["O", 0.543, 0.8137, 0.9345], ["O", 0.3763, 0.905, 0.1175], ["Mg", 0.4251, 0.6675, 0.9414], ["O", 0.0501, 0.2929, 0.3198], ["O", 0.7286, 0.1976, 0.2058], ["Mg", 0.2544, 0.0015, 0.0652], ["O", 0.3316, 0.483, 0.9397], ["Mg", 0.0227, 0.4603, 0.533], ["Mg", 0.3462, 0.7751, 0.7157], ["O", 0.3574, 0.4536, 0.2932], ["O", 0.6757, 0.2047, 0.6979], ["Mg", 0.1423, 0.9253, 0.3594], ["O", 0.9692, 0.6166, 0.594], ["O", 0.8331, 0.2632, 0.4268]]}, "structure_after_r2scan": {"lattice_angstrom": [[11.393, -0.207, 0.017], [-0.207, 11.296, 0.088], [0.017, 0.088, 11.138]], "sites_fractional": [["Mg", 0.1456, 0.7262, 0.8568], ["O", 0.5862, 0.3182, 0.4446], ["O", 0.5449, 0.2723, 0.0495], ["O", 0.161, 0.5654, 0.7553], ["O", 0.048, 0.2186, 0.8684], ["O", 0.5129, 0.8378, 0.4407], ["O", 0.1898, 0.0876, 0.2087], ["Mg", 0.6432, 0.2181, 0.884], ["O", 0.7741, 0.6005, 0.4267], ["Mg", 0.8865, 0.2598, 0.2621], ["O", 0.6076, 0.7347, 0.2345], ["O", 0.8092, 0.5825, 0.7939], ["O", 0.3239, 0.6782, 0.5809], ["O", 0.4584, 0.6262, 0.7672], ["Mg", 0.3479, 0.8024, 0.457], ["O", 0.1196, 0.316, 0.5562], ["Mg", 0.3236, 0.0309, 0.6024], ["Mg", 0.1424, 0.6584, 0.3229], ["Mg", 0.9403, 0.8821, 0.9379], ["Mg", 0.0456, 0.4874, 0.097], ["O", 0.6519, 0.9661, 0.1004], ["Mg", 0.0163, 0.1894, 0.4696], ["Mg", 0.4914, 0.4124, 0.9635], ["Mg", 0.8036, 0.0638, 0.1011], ["Mg", 0.2802, 0.762, 0.1483], ["Mg", 0.5314, 0.59, 0.6125], ["Mg", 0.7949, 0.5708, 0.6124], ["Mg", 0.792, 0.8222, 0.7036], ["O", 0.1631, 0.5338, 0.4485], ["Mg", 0.0367, 0.9992, 0.1496], ["Mg", 0.192, 0.3735, 0.3845], ["Mg", 0.9294, 0.7275, 0.4455], ["Mg", 0.8306, 0.5591, 0.2511], ["O", 0.9734, 0.6514, 0.291], ["Mg", 0.6919, 0.3489, 0.1174], ["Mg", 0.6841, 0.4541, 0.8131], ["Hf", 0.3218, 0.4965, 0.7522], ["O", 0.1562, 0.8152, 0.6994], ["O", 0.6359, 0.0518, 0.4947], ["O", 0.0298, 0.0204, 0.4361], ["Mg", 0.8436, 0.6586, 0.9449], ["O", 0.3125, 0.7076, 0.3218], ["Hf", 0.6531, 0.7471, 0.4288], ["O", 0.3026, 0.2493, 0.4178], ["Mg", 0.762, 0.8263, 0.1859], ["O", 0.8941, 0.9133, 0.1111], ["Hf", 0.9093, 0.2877, 0.983], ["O", 0.9113, 0.3939, 0.653], ["O", 0.7814, 0.8585, 0.3621], ["O", 0.0957, 0.9746, 0.9867], ["Mg", 0.4022, 0.2004, 0.8228], ["Mg", 0.315, 0.1141, 0.3218], ["O", 0.9291, 0.1481, 0.6316], ["Mg", 0.1729, 0.3647, 0.9211], ["Hf", 0.577, 0.0523, 0.6709], ["O", 0.4302, 0.9301, 0.6903], ["O", 0.0055, 0.7206, 0.9548], ["O", 0.1586, 0.6156, 0.1399], ["Mg", 0.8045, 0.2636, 0.5895], ["Mg", 0.6629, 0.1865, 0.3725], ["O", 0.7552, 0.3491, 0.9378], ["Mg", 0.0295, 0.2755, 0.697], ["Mg", 0.8453, 0.0759, 0.7647], ["Mg", 0.0112, 0.74, 0.1366], ["O", 0.1702, 0.0666, 0.6597], ["O", 0.3889, 0.4379, 0.595], ["O", 0.4262, 0.1712, 0.6423], ["Mg", 0.8323, 0.0017, 0.4616], ["Mg", 0.4123, 0.9321, 0.9013], ["Hf", 0.1278, 0.0671, 0.8388], ["Mg", 0.3388, 0.554, 0.4572], ["O", 0.2947, 0.0764, 0.9035], ["O", 0.0077, 0.4346, 0.923], ["O", 0.891, 0.3961, 0.1397], ["Mg", 0.5255, 0.8347, 0.1095], ["Mg", 0.6377, 0.6064, 0.1128], ["O", 0.7798, 0.8069, 0.8815], ["O", 0.3037, 0.7777, 0.8928], ["Mg", 0.2918, 0.505, 0.1269], ["O", 0.89, 0.8648, 0.5702], ["Mg", 0.5017, 0.9966, 0.399], ["O", 0.9813, 0.9634, 0.7809], ["O", 0.671, 0.7179, 0.6213], ["Mg", 0.6449, 0.4764, 0.4115], ["Mg", 0.1447, 0.6699, 0.5905], ["O", 0.5258, 0.597, 0.4357], ["O", 0.6527, 0.4679, 0.6311], ["Mg", 0.6652, 0.9404, 0.9146], ["O", 0.5393, 0.0718, 0.8637], ["Mg", 0.5447, 0.3251, 0.6266], ["O", 0.9602, 0.1658, 0.123], ["O", 0.712, 0.9671, 0.7338], ["Mg", 0.2863, 0.2796, 0.5943], ["O", 0.5209, 0.3412, 0.8113], ["O", 0.1072, 0.7983, 0.4668], ["Mg", 0.6294, 0.6971, 0.8316], ["Mg", 0.4577, 0.6282, 0.2758], ["O", 0.1724, 0.3676, 0.0951], ["O", 0.4201, 0.6482, 0.11], ["O", 0.487, 0.1339, 0.2912], ["O", 0.8049, 0.1237, 0.93], ["O", 0.3154, 0.9759, 0.4326], ["O", 0.6652, 0.4761, 0.2299], ["O", 0.6034, 0.5544, 0.9488], ["Mg", 0.113, 0.235, 0.1848], ["Mg", 0.565, 0.1206, 0.1347], ["O", 0.264, 0.319, 0.7772], ["Mg", 0.4458, 0.318, 0.3454], ["Mg", 0.9725, 0.5262, 0.7664], ["O", 0.1336, 0.8541, 0.1991], ["Hf", 0.053, 0.9251, 0.6026], ["O", 0.8041, 0.6666, 0.1129], ["O", 0.5413, 0.8098, 0.9305], ["O", 0.3816, 0.9139, 0.0986], ["Mg", 0.4241, 0.6634, 0.9398], ["O", 0.0455, 0.2994, 0.3271], ["O", 0.7262, 0.1926, 0.1982], ["Mg", 0.2491, 0.0029, 0.069], ["O", 0.3352, 0.4851, 0.9394], ["Mg", 0.0237, 0.4618, 0.5271], ["Mg", 0.3482, 0.7766, 0.7201], ["O", 0.3587, 0.4606, 0.2933], ["O", 0.6775, 0.2067, 0.6967], ["Mg", 0.152, 0.9291, 0.3538], ["O", 0.9706, 0.6162, 0.5911], ["O", 0.8327, 0.1977, 0.4224]]}, "run_times": ["r²SCAN and HSE06 on the channel in our DFT code, 2 runs (3 to 12 atoms): 24 to 45 s each on 16 vCPUs (AMD EPYC, Intel Xeon).", "melt, quench and vibrations of the glass with PET-MAD, 6 runs (126 atoms): 3,063 to 3,180 s each on 4 vCPUs (AMD EPYC).", "r²SCAN relaxation of the glass in our DFT code, 6 runs (126 atoms): 109 to 370 s each on 16 vCPUs (AMD EPYC, Intel Xeon).", "levels of the glass in our DFT code, once with HSE06 and twice with dielectric-dependent PBE0, 6 runs (126 atoms): 371 to 721 s each on 16 vCPUs (AMD EPYC).", "melt and quench of the film with PET-MAD, 16 runs (161 atoms): 1,849 to 4,138 s each on 4 vCPUs (AMD EPYC, Intel Xeon).", "relaxation of the sheet on the film with PET-MAD and D3, 16 runs (197 atoms): 452 to 980 s each on 4 vCPUs (AMD EPYC).", "r²SCAN+rVV10 relaxation of the stack in our DFT code, 16 runs (197 atoms): 108 to 332 s each on 16 vCPUs (AMD EPYC, Intel Xeon)."]}